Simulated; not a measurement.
{"formula": "SrIBr", "space_group": "C2/m", "property": "effective masses", "method": {"name": "r²SCAN+rVV10 without spin–orbit coupling or phonons, as the bare bands' conductivity masses, averaged over each edge's carriers at 300 K", "program": "The DFT code and BoltzTraP2 26.3.1", "known_error": "In our tests against HSE06 with spin–orbit coupling, r²SCAN's mean masses were 8% off for the electrons of 12 semiconductors and 13% off for the holes of nine, which were mostly too light."}, "notes": ["The layers lie in the bc plane.", "A carrier's mass is the harmonic mean over directions.", "The distance to the next band is the least at one k-point, among the states within 0.1 eV of the edge.", "Spin–orbit coupling on its heavy atoms can change the masses markedly.", "Coordinates of k are in the reciprocal axes of the conventional cell.", "The remaining notes are on the crystal's structure and ground state.", "The gap of a halide in r²SCAN+rVV10 is typically 25 to 35% too narrow, by our tests.", "With spin–orbit coupling a gap in r²SCAN+rVV10 is usually too narrow, so it needn't be nearer the real one than the gap without."], "caution": "Some of these results are doubtful; see the notes after them.", "structure": {"cell": {"a": 15.877, "b": 4.663, "c": 8.015, "beta": 123.41}, "sites": [["Sr", "4i", 0.251, 0, 0.2439], ["I", "4i", 0.1108, 0, 0.4277], ["Br", "4i", 0.3642, 0, 0.0359]], "relaxed_in": "r²SCAN+rVV10", "starting_structure": "a calculated one from the Alexandria database"}, "values": {"electron_mass_mₑ": 0.73, "electron_masses_by_direction_mₑ": {"along b": 0.57, "at 2° from c": 0.64, "at 2° from the normal to the bc plane": 1.3}, "electron_mass_within_layers_mₑ": 0.6, "electron_density_of_states_mass_mₑ": 1.5, "effective_density_of_conduction_states_at_300_K_per_cm3": 4.8e+19, "conduction_bottom_at": "zone-boundary point k = (1, 0, 0)", "distance_to_the_next_conduction_band_eV": 0.15, "hole_mass_mₑ": 1.4, "hole_masses_by_direction_mₑ": {"at 14° from the normal to the bc plane": 0.7, "at 14° from c": 2.5, "along b": 2.9}, "hole_mass_within_layers_mₑ": 2.4, "hole_density_of_states_mass_mₑ": 1.6, "effective_density_of_valence_states_at_300_K_per_cm3": 5e+19, "valence_top_at": "Γ", "distance_to_the_next_valence_band_eV": 0.18}, "ground_state": {"method": "r²SCAN+rVV10", "program": "dft", "energy_above_hull_meV_per_atom": 71, "magnetic_order": "none"}, "notes_on_the_results": {"notes": ["HSE06 puts the conduction bottom at Γ, so the electrons' masses may differ from these.", "The remaining notes are on the crystal's structure and ground state.", "The crystal lies 71 meV per atom above another structure of this formula, one from our own calculations in space group Pnma."]}, "run_times": {"this_property": ["r²SCAN+rVV10 single point with band energies (6 atoms, 45 k-points, bands at 64 k-points): 16 s on 4 vCPUs (Intel Xeon).", "r²SCAN+rVV10 single point with band energies, 5 runs (6 atoms, 45 k-points): from 7 s (bands at 258 k-points) to 11 s (bands at 320 k-points) on 16 vCPUs (Intel Xeon), summing to 42 s.", "BoltzTraP2, band interpolation and Boltzmann transport (6 atoms, 6 bands, 659 irreducible k-points): 29 s on 4 vCPUs (AMD EPYC).", "Together these used 14 vCPU-minutes."]}}